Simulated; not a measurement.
{"title": "PH₃(g) → PH₂* + H*, at the two atoms of one dimer (bare Si and bare Si) on otherwise H-covered Si(001)-2×1", "sort": "dissociative adsorption", "process": "epitaxy on Si from the vapour, or its doping, pretreatment or contamination", "equation": "PH₃(g) → PH₂* + H*", "surface": "H-covered Si(001)-2×1: rows of dimers, eight to a cell. Each dangling bond bears H, except at the reacting site. The site is the two atoms of one dimer (Si and Si), which are bare. What it costs to uncover a site isn't counted. In the equation, * marks a group on the surface.", "molecules": ["phosphine"], "series": [{"series": "dissociative adsorption, as the reaction changes (crystal: Si; face: (001)-2×1; cover of the other sites: H; at the two atoms of one dimer (bare Si and bare Si))", "what_changes": "the reaction", "here": "PH₃(g) → PH₂* + H*"}, {"series": "dissociative adsorption, as the cover of the other sites changes (reaction: PH₃(g) → PH₂* + H*; crystal: Si; face: (001)-2×1; at the two atoms of one dimer (bare Si and bare Si))", "what_changes": "the cover of the other sites", "here": "H"}, {"series": "dissociative adsorption, as the crystal changes (reaction: PH₃(g) → PH₂* + H*; face: (001)-2×1; cover of the other sites: H; site: the two atoms of one dimer)", "what_changes": "the crystal", "here": "Si, at the two atoms of one dimer (bare Si and bare Si)"}, {"series": "dissociative adsorption, as the face changes (reaction: PH₃(g) → PH₂* + H*; crystal: Si; cover of the other sites: H)", "what_changes": "the face", "here": "(001)-2×1, at the two atoms of one dimer (bare Si and bare Si)"}, {"series": "dissociative adsorption, as the site changes (reaction: PH₃(g) → PH₂* + H*; crystal: Si; face: (001)-2×1; cover of the other sites: H)", "what_changes": "the site", "here": "at the two atoms of one dimer (bare Si and bare Si)"}, {"series": "dissociative adsorption, as the site's atoms change (reaction: PH₃(g) → PH₂* + H*; crystal: Si; face: (001)-2×1; cover of the other sites: H; site: the two atoms of one dimer)", "what_changes": "the site's atoms", "here": "at the two atoms of one dimer (bare Si and bare Si)"}], "method": {"slab": "The slab has 7 atomic layers, and was built at the bulk's r²SCAN+rVV10 lattice constants. Its lowest two layers are held, as is the underside's ending of H. The top's reconstruction and cover were chosen, and weren't tested against others. For this record DFT relaxed all but the 64 held atoms of the slab's 158 (Si₁₁₂H₄₆), in a periodic cell of 15.37 by 15.37 Å at 90° (2.36 nm²) that is 25 Å high.", "dft": "Plane-wave PAW DFT in our DFT code, with a cutoff of 510 eV (around which the plane waves fade out), the single k-point (0.25, 0.25), Gaussian smearing of 0.02 eV and a dipole correction. Each gas is one molecule in a box, at the same cutoff. Structures were converged on r²SCAN+rVV10's own forces, to 0.03 eV/Å unless a doubt says otherwise, by our optimiser, in which a learned potential only chooses the next point. Each energy is then a single point with a search for lower electronic states, magnetic ones included. The values in HSE06-D3(BJ), rev-vdW-DF2 and RPBE are such single points on r²SCAN+rVV10's structures, and not those methods' own minima or saddles. RPBE has no dispersion term, so can put a state that dispersion binds, as it does a large adsorbed molecule, far too high.", "search": "Paths were searched with the potential PET-MAD (PET-MAD-S 1.6, learned from r²SCAN without spin), with D3(BJ) added. From 2 choices of reacting atoms it relaxed 105 poses with the bonds half made, tried to climb from 11 of them to saddles, and drove the bonds from 10 other starts, and found 18 paths, repeats included. 3 of the lowest paths were then tried in DFT. The record gives one that runs downhill from the gas if there is one, and otherwise the lowest, preferring those without side reactions. Each saddle has a negative curvature in DFT, and was followed down on both sides. A lower path, or another reaction altogether, may exist. Any barrier between the gas and the path's start wasn't searched for in DFT.", "clusters": "A value “on a cluster” is the slab's in HSE06-D3(BJ), plus the named method's less HSE06-D3(BJ)'s on H15PSi9, which is cut from each structure around the reacting atoms, with H on its 12 cut bonds. A gas is its own cluster. Those runs are our DFT code's, all-electron and scalar-relativistic, with the functionals in x2c-TZVPPall with added diffuse functions, and with no counterpoise correction. CCSD(T) is on restricted Hartree–Fock orbitals, with a frozen core and frozen natural orbitals, in x2c-TZVPPall, and MP2 adds the step to x2c-QZVPPall with diffuse functions, without extrapolating. Whatever the cluster leaves out, such as most of a molecule's binding by dispersion, stays the hybrid's. As a test of the cut, the change from r²SCAN+rVV10 to HSE06-D3(BJ) in the barrier differs by 0.02 eV between cluster and slab, or 4% of that value.", "zero_point_terms": "They are harmonic, from the vibrations of 10 atoms at and around the reacting bonds, with all the others held. Each is for r²SCAN+rVV10's own states, and needn't suit a method whose value is between others.", "warnings": "The optimiser's points go through the program's interface for dynamics, which can warn of a trajectory's energy whenever the search jumps to an unrelated structure. A real change of electronic state at a given structure shows against its single point, and is then listed as a doubt."}, "known_errors": ["This sort of step missed our check against measurements. Against 3 measured activation energies of hydrides' and HCl's sticking on Si(001) and Ge(001), with zero-point terms added and the lowest of our mechanisms for each, r²SCAN+rVV10 was off by 0.33 eV on average (98% of their mean size), and too low in each. On the same structures the error was 0.26 eV (77%) in HSE06-D3(BJ), 0.21 eV (62%) in rev-vdW-DF2, 0.19 eV (57%) in RPBE. An apparent activation energy of sticking is only a rough measure of the saddle's energy from the gas.", "In 94 random steps of this kind, a second search with two to four times the tries found a path more than 0.1 eV lower, or one with no barrier, in 6, where barriers averaged 1.0 eV. Six slower ones hadn't ended, and neither search can find a mechanism that wasn't among its routes.", "On our structures, mostly of non-metals, VASP's single points repeated 133 of r²SCAN+rVV10's barriers to 0.008 eV on average (1% of their mean size), and 159 reaction energies to 0.012 eV (1%). A finer k-mesh moved such values by under 0.01 eV on average (under 1%), and by 0.17 eV at most.", "Energies are electronic ones, extrapolated to no smearing, with no zero-point, thermal or entropy terms and no spin–orbit coupling. They hold for this slab and coverage, and the slab's size wasn't varied for this case."], "reacting_bonds": {"site_and_mechanism": "PH₂ goes to a surface Si atom and H to the other", "bonds_to_form": ["P159–Si11", "H160–Si12"], "bonds_to_break": ["P159–H160"]}, "outcome": "One saddle was found on the path.", "values": [{"quantity": "barrier", "definition": "The energy of the saddle less that of the path's start.", "eV": {"r²SCAN+rVV10": 0.58, "CCSD(T) on a cluster": 0.77, "HSE06-D3(BJ)": 0.64, "rev-vdW-DF2": 0.58, "RPBE": 0.56, "ωB97M-V on a cluster": 0.87}, "agreement": "The slab's 3 methods with dispersion span 0.06 eV, or 10% of r²SCAN+rVV10's value.", "zero_point_term_to_add_eV": {"r²SCAN+rVV10": -0.1}}, {"quantity": "saddle's energy from the gas", "definition": "The energy of the saddle less that of the reactants apart. It's negative where the saddle lies below the gas's level.", "eV": {"r²SCAN+rVV10": -0.51, "CCSD(T) on a cluster": -0.26, "HSE06-D3(BJ)": -0.59, "rev-vdW-DF2": -0.41, "RPBE": -0.02, "ωB97M-V on a cluster": -0.23}, "agreement": "The slab's 3 methods with dispersion agree on the sign, and span 0.18 eV, or 35% of r²SCAN+rVV10's value.", "zero_point_term_to_add_eV": {"r²SCAN+rVV10": 0.0}}, {"quantity": "reverse barrier", "definition": "The energy of the saddle less that of the path's end.", "eV": {"r²SCAN+rVV10": 1.98, "CCSD(T) on a cluster": 2.21, "HSE06-D3(BJ)": 1.97, "rev-vdW-DF2": 1.87, "RPBE": 1.89, "ωB97M-V on a cluster": 2.31}, "agreement": "The slab's 3 methods with dispersion span 0.11 eV, or 6% of r²SCAN+rVV10's value.", "zero_point_term_to_add_eV": {"r²SCAN+rVV10": -0.05}}, {"quantity": "adsorption energy", "definition": "The energy of the path's start less that of the reactants apart. It's negative where the gas binds. In that state Si11–P159 formed already, though none of the step's bonds has parted. Only places near the reacting sites were searched.", "eV": {"r²SCAN+rVV10": -1.09, "CCSD(T) on a cluster": -1.03, "HSE06-D3(BJ)": -1.23, "rev-vdW-DF2": -0.98, "RPBE": -0.58, "ωB97M-V on a cluster": -1.1}, "agreement": "The slab's 3 methods with dispersion agree on the sign, and span 0.25 eV, or 23% of r²SCAN+rVV10's value. RPBE, without dispersion, has the same sign as r²SCAN+rVV10.", "zero_point_term_to_add_eV": {"r²SCAN+rVV10": 0.1}}, {"quantity": "reaction energy", "definition": "The energy of the path's end less that of the reactants apart. It's negative where the step releases energy. The product is the minimum in which this path ends, and may not be the lowest.", "eV": {"r²SCAN+rVV10": -2.5, "CCSD(T) on a cluster": -2.47, "HSE06-D3(BJ)": -2.55, "rev-vdW-DF2": -2.28, "RPBE": -1.91, "ωB97M-V on a cluster": -2.54}, "agreement": "The slab's 3 methods with dispersion agree on the sign, and span 0.27 eV, or 11% of r²SCAN+rVV10's value. RPBE, without dispersion, has the same sign as r²SCAN+rVV10.", "zero_point_term_to_add_eV": {"r²SCAN+rVV10": 0.06}}], "rate_constants": {"about": "log₁₀ of rates in s⁻¹ over one saddle at one site, by harmonic transition-state theory. Each takes its method's energies, and r²SCAN+rVV10's quantum vibrations of the atoms that the zero-point terms cover, with those under 50 cm⁻¹ raised to that. The spread is that of the methods with dispersion. It isn't the whole error, since tunnelling, other paths, anharmonic motion and the other atoms' entropy are left out. None is given where a barrier is too low for the theory, or from a molecule that the method binds by under 3kT. They haven't been checked against measurements, and aren't rates of growth or etching.", "tables": [{"of": "From the gas over the saddle. It's for a free site and an ideal gas at 1 Torr, and holds while adsorbed molecules mostly desorb again. None is given where they would mostly fill the site.", "rates": [{"celsius": 400, "log10_per_second": {"r²SCAN+rVV10": null, "CCSD(T) on a cluster": 3.9, "HSE06-D3(BJ)": null, "rev-vdW-DF2": null, "RPBE": 2.0, "ωB97M-V on a cluster": 3.7}}, {"celsius": 600, "log10_per_second": {"r²SCAN+rVV10": null, "CCSD(T) on a cluster": 3.6, "HSE06-D3(BJ)": null, "rev-vdW-DF2": 4.4, "RPBE": 2.1, "ωB97M-V on a cluster": 3.4}}, {"celsius": 800, "log10_per_second": {"r²SCAN+rVV10": 4.6, "CCSD(T) on a cluster": 3.4, "HSE06-D3(BJ)": null, "rev-vdW-DF2": 4.1, "RPBE": 2.3, "ωB97M-V on a cluster": 3.3}}, {"celsius": 1000, "log10_per_second": {"r²SCAN+rVV10": 4.3, "CCSD(T) on a cluster": 3.3, "HSE06-D3(BJ)": 4.6, "rev-vdW-DF2": 3.9, "RPBE": 2.4, "ωB97M-V on a cluster": 3.2}, "spread_in_decades": 1.4}]}, {"of": "From the path's start over the saddle. The molecule can desorb instead, so this doesn't rank gases by how readily they react.", "rates": [{"celsius": 400, "log10_per_second": {"r²SCAN+rVV10": 8.7, "CCSD(T) on a cluster": 7.3, "HSE06-D3(BJ)": 8.2, "rev-vdW-DF2": 8.7, "RPBE": 8.8, "ωB97M-V on a cluster": 6.6}, "spread_in_decades": 2.1}, {"celsius": 600, "log10_per_second": {"r²SCAN+rVV10": 9.6, "CCSD(T) on a cluster": 8.5, "HSE06-D3(BJ)": 9.2, "rev-vdW-DF2": 9.6, "RPBE": 9.7, "ωB97M-V on a cluster": 7.9}, "spread_in_decades": 1.7}, {"celsius": 800, "log10_per_second": {"r²SCAN+rVV10": 10.1, "CCSD(T) on a cluster": 9.2, "HSE06-D3(BJ)": 9.9, "rev-vdW-DF2": 10.2, "RPBE": 10.2, "ωB97M-V on a cluster": 8.8}, "spread_in_decades": 1.4}, {"celsius": 1000, "log10_per_second": {"r²SCAN+rVV10": 10.5, "CCSD(T) on a cluster": 9.8, "HSE06-D3(BJ)": 10.3, "rev-vdW-DF2": 10.5, "RPBE": 10.6, "ωB97M-V on a cluster": 9.4}, "spread_in_decades": 1.1}]}, {"of": "Backwards from the path's end over the saddle.", "rates": [{"celsius": 400, "log10_per_second": {"r²SCAN+rVV10": -1.8, "CCSD(T) on a cluster": -3.5, "HSE06-D3(BJ)": -1.7, "rev-vdW-DF2": -1.0, "RPBE": -1.1, "ωB97M-V on a cluster": -4.3}, "spread_in_decades": 3.3}, {"celsius": 600, "log10_per_second": {"r²SCAN+rVV10": 1.5, "CCSD(T) on a cluster": 0.2, "HSE06-D3(BJ)": 1.6, "rev-vdW-DF2": 2.2, "RPBE": 2.1, "ωB97M-V on a cluster": -0.4}, "spread_in_decades": 2.6}, {"celsius": 800, "log10_per_second": {"r²SCAN+rVV10": 3.6, "CCSD(T) on a cluster": 2.6, "HSE06-D3(BJ)": 3.7, "rev-vdW-DF2": 4.2, "RPBE": 4.1, "ωB97M-V on a cluster": 2.1}, "spread_in_decades": 2.1}, {"celsius": 1000, "log10_per_second": {"r²SCAN+rVV10": 5.1, "CCSD(T) on a cluster": 4.2, "HSE06-D3(BJ)": 5.1, "rev-vdW-DF2": 5.5, "RPBE": 5.4, "ωB97M-V on a cluster": 3.8}, "spread_in_decades": 1.7}]}]}, "notes": ["HSE06-D3(BJ)'s values, and those on a cluster that build on them, are less sure, since the program warned of the surface before the step (dispersion reference change)."], "states": {"about": "All of these are r²SCAN+rVV10's, unless a key names another method. An atom's number is its place in the cell, and a bonded neighbour is any atom within about 1.3 times the sum of the covalent radii, which at a saddle can be a mere contact. Energies count from the surface before the step, with any arriving gas far away. An imaginary wavenumber is from DFT's curvature along a direction that the optimiser's model gave, so its size is a lower limit. Stiff vibrations are the harmonic ones above 1300 cm⁻¹, of the atoms around the reacting bonds alone. Bader's charges are left out where their basins were doubtful, and on a slab with covalent bonds between like atoms, where their signs can mislead. Löwdin's are on another scale, and are too positive by the electrons that their orbitals miss, as their mean shows. A slab's gap and edges are those of the whole thin slab at its k-points, surface states and underside included, so they aren't the material's own. Those points omit Γ, so they can overstate even the slab's gap, and serve only to compare states. Where a molecule has no bound empty level, its LUMO is a state of its box. The dipole is the whole cell's, and is positive where its positive end is on top.", "in_order": [{"state": "the surface before the step", "is": "a minimum", "bonded_neighbours_Å": {"Si11": "Si12 2.30, Si23 2.38, Si27 2.38", "Si12": "Si11 2.30, Si28 2.33, Si24 2.33"}, "loewdin_charges_e": {"Si11": -0.14, "Si12": 0.22, "mean of all atoms": 0.04}, "gap_eV": {"r²SCAN+rVV10": 1.17, "HSE06-D3(BJ)": 1.56}, "band_edges_from_the_vacuum_eV": {"r²SCAN+rVV10": {"highest_filled": -5.15, "lowest_empty": -3.97}, "HSE06-D3(BJ)": {"highest_filled": -5.33, "lowest_empty": -3.77}}, "dipole_e_Å": 0.14}, {"state": "the arriving gas", "is": "a molecule of PH₃", "lengths_Å": {"P159–H160": 1.42}, "stiff_vibrations_per_cm": [2395, 2403, 2405], "bonded_neighbours_Å": {"P159": "H160 1.42, H161 1.42, H162 1.42", "H160": "P159 1.42"}, "loewdin_charges_e": {"P159": 0.06, "H160": 0.04, "mean of all atoms": 0.05}, "homo_lumo_gap_eV": {"r²SCAN+rVV10": 6.77, "HSE06-D3(BJ)": 6.92}}, {"state": "the path's start", "is": "a minimum", "energy_eV": -1.09, "lengths_Å": {"P159–Si11": 2.29, "H160–Si12": 3.97, "P159–H160": 1.41}, "stiff_vibrations_per_cm": [2417, 2454, 2465], "bonded_neighbours_Å": {"Si11": "P159 2.29, Si23 2.36, Si27 2.36, Si12 2.41", "Si12": "Si24 2.40, Si28 2.40, Si11 2.41", "P159": "H162 1.41, H160 1.41, H161 1.41, Si11 2.29", "H160": "P159 1.41"}, "loewdin_charges_e": {"Si11": 0.12, "Si12": -0.25, "P159": 0.47, "H160": 0.08, "mean of all atoms": 0.04}, "gap_eV": {"r²SCAN+rVV10": 1.61, "HSE06-D3(BJ)": 2.02}, "dipole_e_Å": 0.65}, {"state": "the saddle", "is": "a saddle", "energy_eV": -0.51, "lengths_Å": {"P159–Si11": 2.28, "H160–Si12": 2.15, "P159–H160": 1.55}, "angles_deg": {"H160–P159–Si11": 88, "P159–H160–Si12": 113}, "imaginary_wavenumber_per_cm": 858, "stiff_vibrations_per_cm": [1609, 2262, 2458], "bonded_neighbours_Å": {"Si11": "P159 2.28, Si27 2.34, Si23 2.34, Si12 2.41", "Si12": "Si24 2.37, Si28 2.37, Si11 2.41", "P159": "H162 1.41, H161 1.43, H160 1.55, Si11 2.28", "H160": "P159 1.55"}, "loewdin_charges_e": {"Si11": 0.11, "Si12": -0.18, "P159": 0.3, "H160": 0.07, "mean of all atoms": 0.04}, "gap_eV": {"r²SCAN+rVV10": 1.66, "HSE06-D3(BJ)": 2.05}, "dipole_e_Å": 0.54}, {"state": "the path's end", "is": "a minimum", "energy_eV": -2.5, "lengths_Å": {"P159–Si11": 2.27, "H160–Si12": 1.49, "P159–H160": 3.76}, "stiff_vibrations_per_cm": [2150, 2361, 2374], "bonded_neighbours_Å": {"Si11": "P159 2.27, Si23 2.36, Si27 2.36, Si12 2.41", "Si12": "H160 1.49, Si24 2.36, Si28 2.36, Si11 2.41", "P159": "H162 1.42, H161 1.42, Si11 2.27", "H160": "Si12 1.49"}, "loewdin_charges_e": {"Si11": 0.14, "Si12": 0.15, "P159": -0.01, "H160": -0.04, "mean of all atoms": 0.04}, "gap_eV": {"r²SCAN+rVV10": 1.97, "HSE06-D3(BJ)": 2.43}, "dipole_e_Å": 0.17}]}, "structures": {"about": "Positions in Å of the reacting groups and the atoms that hold them, with the vacuum along +z. The slab is periodic in its plane, so two bonded atoms may be printed a cell apart. The minima and saddles are r²SCAN+rVV10's.", "the path's start": "Si11 8.65 7.69 14.75; Si12 10.99 7.69 15.30; Si23 7.81 5.74 13.73; Si24 11.41 5.85 13.81; Si27 7.81 9.64 13.73; Si28 11.41 9.52 13.81; P159 7.65 7.69 16.82; H160 7.98 6.60 17.65; H161 6.24 7.69 16.88; H162 7.98 8.78 17.64", "the saddle": "Si11 8.52 7.68 14.79; Si12 10.90 7.69 15.15; Si23 7.79 5.72 13.74; Si24 11.42 5.81 13.79; Si27 7.79 9.64 13.75; Si28 11.43 9.57 13.80; P159 8.47 7.54 17.07; H160 9.98 7.20 17.03; H161 7.35 7.11 17.84; H162 8.61 8.86 17.56", "the path's end": "Si11 8.39 7.69 14.99; Si12 10.81 7.69 14.98; Si23 7.80 5.77 13.76; Si24 11.42 5.76 13.77; Si27 7.80 9.61 13.76; Si28 11.42 9.61 13.77; P159 7.65 7.52 17.13; H160 11.33 7.69 16.38; H161 6.29 7.77 16.79; H162 7.90 8.89 17.45"}, "run_times": ["relaxations with the learned potential PET-MAD and D3(BJ) (158 atoms): 36 s on 8 vCPUs (Intel Xeon).", "search for the step's paths with the learned potential PET-MAD and D3(BJ) (162 atoms): 2,983 s on 16 vCPUs (Intel Xeon).", "r²SCAN+rVV10 relaxation in our DFT code, with the learned potential PET-MAD choosing the steps, 3 runs (158 to 162 atoms): 59 to 115 s each on 16 vCPUs (AMD EPYC).", "r²SCAN+rVV10 single point in our DFT code, with a search for lower electronic states, 6 runs (158 to 162 atoms): 85 to 126 s each on 16 vCPUs (AMD EPYC).", "r²SCAN+rVV10 relaxation of a molecule in our DFT code, with the learned potential PET-MAD choosing the steps, 2 runs (4 atoms): 12 to 22 s each on 8 vCPUs (AMD EPYC).", "r²SCAN+rVV10 single point of a molecule in our DFT code, with a search for lower electronic states (4 atoms): 16 s on 8 vCPUs (AMD EPYC).", "r²SCAN+rVV10 search for saddles and their ends in our DFT code, with the learned potential PET-MAD choosing the steps (162 atoms): 612 s on 16 vCPUs (AMD EPYC).", "rev-vdW-DF2 single point of a molecule in our DFT code, with a search for lower electronic states (4 atoms): 9 s on 8 vCPUs (AMD EPYC).", "RPBE single point of a molecule in our DFT code, with a search for lower electronic states (4 atoms): 6 s on 8 vCPUs (AMD EPYC).", "HSE06-D3(BJ) single point of a molecule in our DFT code, with a search for lower electronic states (4 atoms): 10 s on 8 vCPUs (AMD EPYC).", "rev-vdW-DF2 single point in our DFT code, with a search for lower electronic states (158 atoms): 59 s on 16 vCPUs (AMD EPYC).", "RPBE single point in our DFT code, with a search for lower electronic states (158 atoms): 40 s on 16 vCPUs (AMD EPYC).", "HSE06-D3(BJ) single point in our DFT code, with a search for lower electronic states (158 atoms): 22 s on one H200.", "rev-vdW-DF2 single points on 3 structures in our DFT code, with a search for lower electronic states (162 atoms): 192 s on 16 vCPUs (AMD EPYC).", "RPBE single points on 3 structures in our DFT code, with a search for lower electronic states (162 atoms): 131 s on 16 vCPUs (AMD EPYC).", "HSE06-D3(BJ) single points on 3 structures in our DFT code, with a search for lower electronic states (162 atoms): 59 s on one H200.", "r²SCAN+rVV10 force constants by finite differences in our DFT code, 4 runs (158 to 162 atoms): 404 to 693 s each on 16 vCPUs (AMD EPYC).", "r²SCAN+rVV10 force constants by finite differences in our DFT code (4 atoms): 36 s on 8 vCPUs (AMD EPYC).", "single points of a molecule or a capped cluster in HSE06-D3(BJ), ωB97M-V, r²SCAN+rVV10, in a triple-zeta basis, in our DFT code, 5 runs (4 to 25 atoms): 3 to 38 s each on 8 vCPUs (AMD EPYC).", "CCSD(T) of a molecule or a capped cluster in a triple-zeta basis, with MP2 in a quadruple-zeta one, in our DFT code, 4 runs (21 to 25 atoms): 63 to 148 s each on 32 vCPUs (AMD EPYC).", "CCSD(T) of a molecule or a capped cluster in a triple-zeta basis, with MP2 in a quadruple-zeta one, in our DFT code (4 atoms): 3 s on 8 vCPUs (AMD EPYC)."]}